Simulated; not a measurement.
{"material": "amorphous Zn₅₃In₄₇ oxide", "nominal_atomic_percent": {"In": 21.03, "O": 55.26, "Zn": 23.71}, "how_its_cells_were_made": "The learned potential PET-MAD-S 1.6 cooled 6 melts of about 98 atoms (starting temperature 2700 to 3400 K) at 60 to 75 K/ps, with its pressure corrected to DFT's, to 45% of their starting temperature, and then to 300 K in a few ps. VASP, in r²SCAN+rVV10 without spin, then relaxed each glass's atoms and volume at 0 K. Springs kept the hot anions from pairing. So fast a quench leaves more disorder than a real glass has, and the composition may really crystallise or unmix.", "cell": "Number 1 of 6. One cell's values scatter about the glass's.", "atoms_in_the_cell": {"In": 20, "O": 53, "Zn": 23}, "structure": {"method": "A learned potential's quench, last relaxed in r²SCAN+rVV10 by our DFT code.", "cubic_cell_side_angstrom": 10.702, "positions_angstrom": {"In": [[4.08, 4.03, 3.56], [1.23, 4.71, 8.54], [1.62, 4.46, 1.56], [3.09, 8.28, 7.25], [1.67, 6.94, 4.15], [4.46, 6.96, 1.43], [4.14, 2.66, 10.5], [6.74, 4.68, 9.49], [5.35, 0.01, 7.09], [0.54, 1.71, 0.08], [1.59, 1.12, 7.82], [2.37, 9.37, 2.07], [4.13, 3.04, 6.77], [6.16, 5.88, 5.68], [6.09, 9.96, 10.47], [9.43, 4.95, 3.79], [6.27, 7.88, 8.27], [5.32, 0.79, 2.5], [9.38, 7.04, 8.73], [8.66, 10.36, 8.26]], "O": [[6.0, 1.92, 6.26], [2.41, 6.48, 8.48], [6.04, 8.36, 1.23], [7.71, 4.52, 5.19], [4.65, 3.86, 8.72], [10.32, 5.55, 7.69], [2.12, 9.72, 8.46], [5.31, 5.42, 2.55], [7.79, 8.65, 9.62], [3.3, 3.09, 1.7], [3.55, 7.86, 3.23], [7.03, 0.8, 9.08], [7.72, 6.68, 7.23], [10.01, 8.84, 7.82], [1.65, 8.11, 5.81], [0.18, 7.65, 10.19], [2.42, 1.75, 9.7], [8.39, 4.0, 2.3], [2.93, 2.45, 4.63], [8.71, 1.03, 6.65], [2.91, 5.78, 0.59], [4.54, 0.63, 0.45], [0.6, 2.45, 2.18], [3.3, 0.2, 3.17], [0.65, 3.94, 10.36], [7.07, 9.51, 6.91], [9.25, 9.37, 5.03], [10.52, 0.66, 9.01], [3.29, 8.53, 0.37], [6.2, 3.24, 0.24], [3.57, 1.1, 7.12], [1.95, 3.34, 7.17], [10.3, 3.6, 5.24], [8.41, 5.81, 10.33], [4.9, 9.45, 8.79], [5.65, 6.42, 9.84], [0.95, 0.5, 5.86], [8.59, 1.55, 4.03], [10.54, 5.49, 1.91], [2.11, 4.96, 3.73], [4.6, 4.59, 5.52], [4.79, 6.92, 7.12], [6.27, 10.19, 3.88], [7.11, 0.29, 1.34], [4.1, 9.56, 5.81], [7.97, 3.82, 8.16], [9.25, 2.34, 0.44], [6.63, 7.52, 4.58], [10.19, 6.62, 4.64], [8.7, 8.06, 1.97], [5.75, 2.66, 3.26], [1.27, 10.45, 0.59], [0.78, 8.24, 2.72]], "Zn": [[3.1, 10.35, 10.08], [9.7, 8.2, 3.62], [4.16, 5.76, 8.7], [6.54, 4.07, 2.01], [1.49, 3.66, 5.22], [7.08, 2.71, 4.7], [9.26, 2.16, 2.39], [10.08, 1.65, 5.39], [10.42, 7.32, 1.3], [7.32, 9.28, 2.51], [0.49, 9.5, 9.57], [2.92, 0.4, 5.21], [0.2, 9.33, 6.13], [2.23, 1.77, 2.84], [7.52, 1.75, 0.03], [9.48, 4.39, 0.53], [5.02, 8.62, 4.37], [7.81, 0.03, 5.08], [7.56, 7.33, 0.52], [2.08, 7.22, 10.28], [7.42, 2.17, 7.57], [8.06, 8.06, 5.83], [9.03, 4.59, 6.69]]}}, "density": {"method": "The volume that VASP's r²SCAN+rVV10 gave after the learned potential's quench.", "known_error": "It was 4% from the measured density (root mean square) in 45 oxide glasses and dense films.", "g_per_cm3": 6.3}, "thermal_conductivity": {"method": "Calculated by the harmonic theory of Allen and Feldman, in r²SCAN+rVV10 without spin, by our plane-wave PAW DFT code. That relaxed the cell's atoms again at its volume, to 0.003 eV/Å, and found its force constants by perturbation theory, at 500 eV and Γ. They were interpolated to 4×4×4 wavevectors, with the long-ranged forces of the Born charges. A mode's diffusivity sums its couplings to the others by the heat flux, and we gave that sum's delta function a Gaussian's standard deviation of 1 meV, which is four spacings of the lower half of the modes. The modes have Bose–Einstein statistics, and the structure is frozen at every temperature. Anharmonicity, the long free paths of sound waves, any electrons' heat and a film's interfaces are left out.", "known_error": "It usually reads low, and it failed its check on films. For about 55 bulk oxide glasses at room temperature, it gave a median 0.8 of the measured value, and 0.65 to 1.1 for eight in ten. About a quarter of those were measured as diffusivities, which we multiplied by our own heat capacities. For 19 oxide and nitride films the median was 0.8 too, but that range was 0.5 to 1.6, and it predicted the changes between one laboratory's films no better than assuming none. In–Zn and In–Ga–Zn oxides read 0.45 to 0.75, and no oxide of Hf or Zr could be checked. Other temperatures are nearly unchecked, and the cold values can be much lower still, as Si₃N₄'s was at 100 K.", "at_300_k_w_per_m_k": 0.752, "along_x_y_and_z_at_300_k_w_per_m_k": [0.768, 0.74, 0.748], "by_temperature_w_per_m_k": {"100 K": 0.446, "150 K": 0.573, "200 K": 0.658, "250 K": 0.714, "300 K": 0.752, "400 K": 0.797, "500 K": 0.82, "600 K": 0.834}}, "dielectric_response": {"method": "Perturbation theory in r²SCAN+rVV10 by our DFT code, on a shifted 2×2×2 mesh, with the ions' part from the harmonic modes at Γ. One soft mode can dominate that part in a cell.", "known_error": "These weren't themselves checked against measurements. In 356 oxide cells both constants were a median 2% above those of a method in VASP, whose static constant erred by about 25% against measured oxides. That one was 1.6 to 1.8 times too high for five of nine films with much La or Zr, and only 0.4 to 0.6 of the four highest measured constants, those of Nb₂O₅, SrTa₂O₆, LaLuO₃ and a bismuth borate.", "electronic_dielectric_constant": 4.43, "static_dielectric_constant": 12.9, "mean_born_charges_e": {"In": 3.18, "O": -2.12, "Zn": 2.12}}, "run_times": ["r²SCAN+rVV10 relaxation, perturbation theory with a field and Allen–Feldman sums in our DFT code (96 atoms): 663 s on 16 vCPUs (AMD EPYC)."]}